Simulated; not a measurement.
{"formula": "TlNiGaO4", "space_group": "Imma", "property": "refractive index and optical absorption", "method": {"name": "r²SCAN+U by independent particles, moved to HSE06's gap, without excitons, local fields, phonons or spin–orbit coupling", "program": "dft", "known_error": "We have no test on magnets, and in our tests on 54 other crystals with direct gaps over 1.2 eV, it missed the refractive index measured below the gap by 3% on average."}, "notes": ["The onsets share the error of HSE06's gap. In our tests on 44 magnetic insulators of 3d metals, HSE06 missed the measured gap, mostly an edge of absorption, by 0.7 eV on average, and was usually too wide.", "The remaining notes are on the crystal's structure and ground state.", "In our tests on oxides of divalent Mn or Ni, the gap in r²SCAN with a U was mostly too narrow, by up to 1.8 eV.", "r²SCAN+U can choose the wrong magnetic order, or give one to a crystal that really has none."], "caution": "Some of these results are doubtful; see the notes after them.", "values": {"refractive_index_at_long_wavelengths": 2.14, "electronic_permittivity": 4.56, "refractive_index_at_589_nm": 2.24, "refractive_index_at_589_nm_by_polarisation": {"along a": 2.23, "along b": 2.23, "along c": 2.25}, "birefringence_at_long_wavelengths": 0.026, "birefringence_at_589_nm": 0.025, "abbe_number": null, "onset_of_direct_absorption_at_1_per_μm_eV": 2.8, "onset_above_band_gap_eV": 0.94, "onset_of_direct_absorption_at_10_per_μm_eV": 3.5, "direct_absorption_at_589_nm_per_μm": 0.027, "efficiency_of_an_ideal_solar_cell_0.5_μm_thick_by_direct_absorption_percent": 7.5}, "structure": {"cell": {"a": 6.147, "b": 6.23, "c": 8.635}, "sites": [["Tl", "4a", 0, 0, 0], ["Ni", "4c", 0.25, 0.25, 0.25], ["Ga", "4e", 0, 0.25, 0.6254], ["O", "8h", 0, 0.0081, 0.2581], ["O", "8i", 0.2385, 0.25, 0.4899]], "relaxed_in": "r²SCAN+U (U = 2.4 eV on Ni)", "starting_structure": "a calculated one from the Alexandria database"}, "ground_state": {"method": "r²SCAN+U", "program": "dft", "energy_above_hull_meV_per_atom": 103, "magnetic_order": "antiferromagnetic"}, "notes_on_the_results": {"notes": ["Every transition is moved up by 0.98 eV, which makes the least direct gap 1.87 eV, as in HSE06. That is also its band gap, to within 0.02 eV.", "The transition across r²SCAN+U's least direct gap is forbidden or nearly so: its Kane energy 2|p|²/m is under 0.01 eV. The first transition at that point whose mean Kane energy is 1 eV or more lies 0.93 eV higher.", "Direct absorption that is under 1 per μm, but can still matter in a thick piece, begins at the least direct gap of 1.87 eV.", "Some polarisation reaches 1 per μm at 2.65 eV, and at 3.02 eV all of them do, a spread of 0.37 eV. By axis, it is first reached at 2.65 eV along a, 2.93 eV along b and 3.02 eV along c.", "Up to 9 eV, the mean ε₂, smoothed by 0.1 eV, has a peak of 4.0 at 6.7 eV.", "Light of 589 nm lies above the direct gap, so the index there is the real part of a complex one, which we haven't tested and which can change fast with the wavelength. The mean index rises by 0.0956 from 656 to 486 nm, for an Abbe number of 13.0, which doesn't count, since the crystal absorbs at or near those wavelengths.", "Sunlight (AM1.5G) offers 18.0 mA/cm² above the band gap of 1.86 eV, of which a film 500 nm thick on a mirror, with no reflection at its front, absorbs 5.3. With only the radiative loss of a perfect absorber with that gap, a film's efficiency would be 7.5%. That is as uncertain as the absorption near the edge.", "The shift exceeds the gap that it corrects, so the strength of the absorption near the edge is uncertain. Where that absorption is strong, the index is uncertain too, even at long wavelengths. In a magnet one shift for all transitions is crude, and those within an ion's own shell, which colour many such crystals, are missing. If p, d or f levels of Tl form a band edge, spin–orbit coupling mixes them, which can brighten a weak or forbidden transition, though not one that parity forbids, and can shrink the spread between polarisations."]}, "run_times": {"this_property": ["HSE06 single point with band energies (28 atoms, 24 k-points, bands at 4 k-points, spin-polarised): 97 s on 16 vCPUs (Intel Xeon).", "r²SCAN+U single point with independent-particle optics (28 atoms, 108 k-points, 232 bands, k·p interpolation between the k-points, spin-polarised): 2.7 min on 16 vCPUs (Intel Xeon).", "r²SCAN+U single point with independent-particle optics (28 atoms, 108 k-points, 1 k-point for the optics, 55 empty bands, spin-polarised): 82 s on 16 vCPUs (Intel Xeon).", "Together these used 91 vCPU-minutes."]}}